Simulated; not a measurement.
{"formula": "Nb4FeC2", "space_group": "Cmcm", "property": "electric field gradients and quadrupole couplings", "method": {"name": "r²SCAN", "program": "dft", "known_error": "In our tests on 74 crystals, none a known magnet or with a U, 83 quadrupole couplings lay typically 10% from the measured ones, but small ones can be far off, and in four salts with nearly degenerate d orbitals Fe's Mössbauer splittings were mostly 1.6 to 3 times too large."}, "notes": ["The gradients are for atoms at rest. Vzz is the tensor's principal value of largest size. A coupling is the size of eQVzz/h, for the isotope's tabulated quadrupole moment Q (Stone, IAEA, INDC(NDS)-0833, 2021). A site's number counts its element's sites in the structure's order.", "The gradients are those of the magnetic state, whose order, uneven filling of the orbitals or slight distortion can give a site a gradient or an asymmetry that the structure's symmetry forbids. Where it makes a site's atoms differ, the largest is given. An NQR line leaves out the hyperfine field of that order, which would split it.", "The remaining notes are on the crystal's structure and ground state.", "r²SCAN puts the magnetic metals Cr, Fe and Co too low in energy beside many of their compounds, so one that has been made can seem unstable, most of all where that element is among its competing phases.", "r²SCAN can give a metal moments that are too large, or that the real one lacks, and can choose the wrong order."], "caution": "Some of these results are doubtful; see the notes after them.", "structure": {"cell": {"a": 3.189, "b": 10.608, "c": 11.208}, "sites": [["Nb", "4a", 0, 0, 0], ["Nb", "4c", 0, 0.4282, 0.25], ["Nb", "8f", 0, 0.2681, 0.6094], ["Fe", "4c", 0, 0.1093, 0.25], ["C", "8f", 0, 0.3649, 0.0624]], "relaxed_in": "r²SCAN", "starting_structure": "a calculated one from the Alexandria database"}, "values": {"sites": {"Nb1": {"Vzz_1e21_V_per_m2": 7.33, "asymmetry": 0.41, "Vzz_axis": "at 82° to its shortest bond (to C)", "isotope": "93Nb", "quadrupole_coupling_size_MHz": 56.7, "highest_NQR_line_MHz": 9.32}, "Nb2": {"Vzz_1e21_V_per_m2": -7.79, "asymmetry": 0.02, "Vzz_axis": "along c", "isotope": "93Nb", "quadrupole_coupling_size_MHz": 60.3, "highest_NQR_line_MHz": 10.0}, "Nb3": {"Vzz_1e21_V_per_m2": 2.91, "asymmetry": 0.91, "Vzz_axis": "at 53° to its shortest bond (to C)", "isotope": "93Nb", "quadrupole_coupling_size_MHz": 22.5, "highest_NQR_line_MHz": 3.48}, "Fe": {"Vzz_1e21_V_per_m2": -3.58, "asymmetry": 0.43}, "C": {"Vzz_1e21_V_per_m2": -0.35, "asymmetry": 0.1}}}, "ground_state": {"method": "r²SCAN", "program": "dft", "energy_above_hull_meV_per_atom": 74, "magnetic_order": "ferromagnetic"}, "notes_on_the_results": {"notes": ["By Löwdin's projections, Nb1's d orbitals hold 4.05 electrons, and dxy + dx²−y² − (dxz + dyz)/2 − dz² is −0.17, with z along the axis of Vzz; Nb2's d orbitals hold 4.23 electrons, and dxy + dx²−y² − (dxz + dyz)/2 − dz² is +0.16, with z along the axis of Vzz; Nb3's d orbitals hold 4.17 electrons, and dxy + dx²−y² − (dxz + dyz)/2 − dz² is +0.07, with z along the axis of Vzz. These counts move charge from anions to cations, so they compare only between sites with like neighbours, and to about 0.03 electron. A positive imbalance makes Vzz more positive, but uneven p orbitals, which aren't counted, often outweigh it.", "At Fe and C, a coarser mesh of k-points may change the gradient by up to a quarter, or by 0.04 × 10²¹ V/m² where it is small.", "Where the asymmetry is near 1, Vzz's sign and axis say little."]}, "run_times": {"this_property": ["r²SCAN single point with electric field gradients, 2 runs (14 atoms, spin-polarised): 93 s (576 k-points) and 2.1 min (960 k-points) on 16 vCPUs (Intel Xeon).", "r²SCAN single point (14 atoms, 576 k-points, spin-polarised): 90 s on 16 vCPUs (Intel Xeon).", "Together these used 82 vCPU-minutes."]}}